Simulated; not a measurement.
{"formula": "Bi6O5F8", "space_group": "P1", "property": "electric field gradients and quadrupole couplings", "method": {"name": "r²SCAN", "program": "dft", "known_error": "In our tests on 74 crystals, 83 quadrupole couplings of various elements lay typically 10% from the measured ones, and within 25% four times in five, though small ones can be far off."}, "notes": ["The gradients are for atoms at rest. Vzz is the tensor's principal value of largest size. A coupling is the size of eQVzz/h, for the isotope's tabulated quadrupole moment Q (Stone, IAEA, INDC(NDS)-0833, 2021, and for Bi arXiv:2503.19488). A site's number counts its element's sites in the structure's order. The gradients are calculated with harder PAW data than usual, which can change the gradients at elements other than Bi by about a tenth.", "Spin–orbit coupling is left out, which can move the gradients at and beside Bi. In our tests it moved some heavy elements' by next to nothing, and Bi's in Bi₂Se₃ by over half.", "The remaining notes are on the crystal's structure and ground state.", "With spin–orbit coupling a gap in r²SCAN is usually too narrow, so it needn't be nearer the real one than the gap without."], "caution": "Some of these results are doubtful; see the notes after them.", "structure": {"cell": {"a": 3.994, "b": 5.836, "c": 12.158, "alpha": 90.25, "beta": 89.66, "gamma": 89.68}, "sites": [["Bi", "1a", 0, 0, 0], ["Bi", "1a", 0.005, 0.0156, 0.6787], ["Bi", "1a", 0.0687, 0.0178, 0.369], ["Bi", "1a", 0.4905, 0.4674, 0.1795], ["Bi", "1a", 0.4977, 0.4276, 0.8452], ["Bi", "1a", 0.5098, 0.4491, 0.5134], ["O", "1a", 0.4715, 0.2861, 0.3489], ["O", "1a", 0.4935, 0.2109, 0.0037], ["O", "1a", 0.4982, 0.2113, 0.6911], ["O", "1a", 0.9868, 0.2353, 0.5282], ["O", "1a", 0.9977, 0.2175, 0.8424], ["F", "1a", 0.0022, 0.7349, 0.8573], ["F", "1a", 0.4523, 0.9198, 0.4918], ["F", "1a", 0.4841, 0.8064, 0.2755], ["F", "1a", 0.4941, 0.7233, 0.0201], ["F", "1a", 0.5174, 0.703, 0.6895], ["F", "1a", 0.9758, 0.638, 0.4332], ["F", "1a", 0.9923, 0.6485, 0.1603], ["F", "1a", 0.9999, 0.1963, 0.1788]], "relaxed_in": "r²SCAN", "starting_structure": "a calculated one from the Alexandria database"}, "values": {"sites": {"Bi1": {"Vzz_1e21_V_per_m2": 24.8, "asymmetry": 0.21, "Vzz_axis": "towards a neighbouring F", "isotope": "209Bi", "quadrupole_coupling_size_MHz": 253, "highest_NQR_line_MHz": 42.0}, "Bi2": {"Vzz_1e21_V_per_m2": -18.9, "asymmetry": 0.29, "Vzz_axis": "at 52° to its shortest bond (to O)", "isotope": "209Bi", "quadrupole_coupling_size_MHz": 193, "highest_NQR_line_MHz": 31.9}, "Bi3": {"Vzz_1e21_V_per_m2": -32.5, "asymmetry": 0.18, "Vzz_axis": "at 52° to its shortest bond (to F)", "isotope": "209Bi", "quadrupole_coupling_size_MHz": 332, "highest_NQR_line_MHz": 55.1}, "Bi4": {"Vzz_1e21_V_per_m2": -20.6, "asymmetry": 0.5, "Vzz_axis": "at 83° to its shortest bond (to F)", "isotope": "209Bi", "quadrupole_coupling_size_MHz": 210, "highest_NQR_line_MHz": 34.3}, "Bi5": {"Vzz_1e21_V_per_m2": 21.3, "asymmetry": 0.6, "Vzz_axis": "along a", "isotope": "209Bi", "quadrupole_coupling_size_MHz": 217, "highest_NQR_line_MHz": 35.1}, "Bi6": {"Vzz_1e21_V_per_m2": -31.7, "asymmetry": 0.98, "isotope": "209Bi", "quadrupole_coupling_size_MHz": 324, "highest_NQR_line_MHz": 49.5}, "O1": {"Vzz_1e21_V_per_m2": -4.91, "asymmetry": 0.18, "isotope": "17O", "quadrupole_coupling_size_MHz": 3.04, "highest_NQR_line_MHz": 0.906}, "O2": {"Vzz_1e21_V_per_m2": 1.95, "asymmetry": 0.32, "isotope": "17O", "quadrupole_coupling_size_MHz": 1.21, "highest_NQR_line_MHz": 0.356}, "O3": {"Vzz_1e21_V_per_m2": -2.92, "asymmetry": 0.53, "isotope": "17O", "quadrupole_coupling_size_MHz": 1.81, "highest_NQR_line_MHz": 0.516}, "O4": {"Vzz_1e21_V_per_m2": -2.12, "asymmetry": 0.41, "isotope": "17O", "quadrupole_coupling_size_MHz": 1.31, "highest_NQR_line_MHz": 0.382}, "O5": {"Vzz_1e21_V_per_m2": -1.49, "asymmetry": 0.88, "isotope": "17O", "quadrupole_coupling_size_MHz": 0.922, "highest_NQR_line_MHz": 0.248}, "F1": {"Vzz_1e21_V_per_m2": 4.37, "asymmetry": 0.14}, "F2": {"Vzz_1e21_V_per_m2": 6.26, "asymmetry": 0.17}, "F3": {"Vzz_1e21_V_per_m2": 7.85, "asymmetry": 0.36}, "F4": {"Vzz_1e21_V_per_m2": 2.61, "asymmetry": 0.27}, "F5": {"Vzz_1e21_V_per_m2": -0.75, "asymmetry": 0.72}, "F6": {"Vzz_1e21_V_per_m2": 4.44, "asymmetry": 0.53}, "F7": {"Vzz_1e21_V_per_m2": 4.84, "asymmetry": 0.99}, "F8": {"Vzz_1e21_V_per_m2": 1.57, "asymmetry": 0.37}}}, "ground_state": {"method": "r²SCAN", "program": "dft", "energy_above_hull_meV_per_atom": 44, "magnetic_order": "none"}, "notes_on_the_results": {"notes": ["By Löwdin's projections, Bi1's p orbital along the axis of Vzz holds 0.43 electrons, and the two across it 0.50 each on average; Bi3's p orbital along the axis of Vzz holds 0.53 electrons, and the two across it 0.45 each on average; Bi6's p orbital along the axis of Vzz holds 0.54 electrons, and the two across it 0.47 each on average. These counts move charge from anions to cations, so they compare only between sites with like neighbours, and to about 0.03 electron. In our tests an imbalance of under 0.2 electron followed the gradient poorly.", "Where the asymmetry is near 1, Vzz's sign and axis say little.", "The remaining notes are on the crystal's structure and ground state.", "Another structure of this formula, one from the Materials Project in space group P2_1/c, lies 10 meV per atom below the crystal.", "Without spin–orbit coupling, a wide gap in r²SCAN of an oxide of Bi is typically within about 10% of the measured edge of absorption."]}, "run_times": {"this_property": ["r²SCAN single point with electric field gradients (19 atoms, 140 k-points, 800 eV cutoff): 98 s on 16 vCPUs (Intel Xeon).", "r²SCAN single point (19 atoms, 140 k-points): 48 s on 16 vCPUs (Intel Xeon).", "Together these used 39 vCPU-minutes."]}}